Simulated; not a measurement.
{"formula": "Rb3CaMg2F9", "space_group": "P-3m1", "property": "refractive index and optical absorption", "method": {"name": "r²SCAN by independent particles, moved to HSE06's gap, without excitons, local fields, phonons or spin–orbit coupling", "program": "dft", "known_error": "In our tests on 54 crystals with direct gaps over 1.2 eV, it missed the refractive index measured below the gap by 3% on average, while Abbe numbers were about a quarter too high, and absorption near the edge was often only half the measured."}, "notes": ["The onsets rest on HSE06's gap, which is too narrow in such halides, and leave out excitons, which lower a real edge and so take back part of that error. In our tests on five, that gap lay from 1.5 eV under the measured edge of absorption to 0.3 above it.", "The remaining notes are on the crystal's structure and ground state.", "The gap of a halide in r²SCAN is typically 25 to 35% too narrow, by our tests."], "structure": {"cell": {"a": 5.902, "c": 7.256}, "sites": [["Rb", "1a", 0, 0, 0], ["Rb", "2d", "1/3", "2/3", 0.331], ["Ca", "1b", 0, 0, 0.5], ["Mg", "2d", "1/3", "2/3", 0.8446], ["F", "3e", 0.5, 0, 0], ["F", "6i", 0.176, 0.824, 0.6818]], "relaxed_in": "r²SCAN", "starting_structure": "a calculated one from the Alexandria database"}, "values": {"refractive_index_at_long_wavelengths": 1.45, "electronic_permittivity": 2.1, "refractive_index_at_589_nm": 1.46, "birefringence_at_long_wavelengths": 0.001, "birefringence_at_589_nm": 0.001, "abbe_number": 110, "onset_of_direct_absorption_at_1_per_μm_eV": 9.56, "onset_above_band_gap_eV": 0.21, "onset_of_direct_absorption_at_10_per_μm_eV": 10.19, "direct_absorption_at_589_nm_per_μm": 0, "efficiency_of_an_ideal_solar_cell_0.5_μm_thick_by_direct_absorption_percent": 0.0}, "ground_state": {"method": "r²SCAN", "program": "dft", "energy_above_hull_meV_per_atom": 3, "magnetic_order": "none"}, "notes_on_the_results": {"notes": ["Every transition is moved up by 1.28 eV, which makes the least direct gap 9.43 eV, as in HSE06. The band gap in HSE06 is 9.35 eV, and without phonons nothing is absorbed between the two.", "The transition across r²SCAN's least direct gap, at Γ, is forbidden or nearly so: its Kane energy 2|p|²/m is under 0.01 eV. The first transition at that point whose mean Kane energy is 1 eV or more lies 0.12 eV higher.", "Up to 16 eV, the mean ε₂, smoothed by 0.1 eV, has peaks of 1.7 at 11.7 eV, 2.5 at 12.8 eV and 1.5 at 15.5 eV."]}, "run_times": {"this_property": ["HSE06 single point with band energies (15 atoms, 36 k-points, bands at 3 k-points): 23 s on 16 vCPUs (Intel Xeon).", "r²SCAN single point with independent-particle optics (15 atoms, 100 k-points, 122 bands, k·p interpolation between the k-points): 1.8 min on 4 vCPUs (Intel Xeon).", "r²SCAN single point with independent-particle optics (15 atoms, 100 k-points, 1 k-point for the optics, 43 empty bands): 11 s on 4 vCPUs (AMD EPYC).", "Together these used 14 vCPU-minutes."]}}